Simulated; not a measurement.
{"formula": "Ga2SbAs", "space_group": "P-4m2", "property": "point defect", "of": {"defect": "C on Sb's site"}, "method": {"name": "HSE06 supercell at one k-point, with the atoms held where r²SCAN+rVV10 left them after a search in PBEsol, and corrected for its size", "program": "VASP 6.6.1, with our DFT code for the band gap and the permittivities, and pydefect 0.10.1 for the correction", "known_error": "Only two deep acceptors' levels were checked, which were 0.06 and 0.13 eV deeper than measured."}, "notes": ["Only the nearest neighbours are listed, so longer bonds may be left out.", "A shallow level's depth isn't the hybrid's own, since the model takes its mass and permittivity from the study in r²SCAN.", "The remaining notes are on the crystal's structure and ground state.", "The ground state's two gaps alone don't show whether spin–orbit coupling has inverted the bands.", "With spin–orbit coupling a gap in r²SCAN+rVV10 is usually too narrow, unless the bands are inverted, so it needn't be nearer the real one than the gap without."], "caution": "Some of these results are doubtful; see the notes after them.", "values": {"host_band_gap_eV": 0.66, "stable_charges": [0, -1], "transition_levels": [{"charges": "0/-1", "above_valence_band_eV": 0.02, "below_conduction_band_eV": 0.64, "kind": "shallow acceptor"}]}, "structure": {"cell": {"a": 4.157, "c": 5.88}, "sites": [["Ga", "2g", 0, 0.5, 0.2672], ["Sb", "1a", 0, 0, 0], ["As", "1c", 0.5, 0.5, 0.5]], "relaxed_in": "r²SCAN+rVV10", "starting_structure": "an ordered model of a disordered alloy, made by putting other elements into a structure from the Materials Project or the Crystallography Open Database and relaxing it with the learned potential PET-OMat"}, "ground_state": {"method": "r²SCAN+rVV10", "program": "our DFT code", "energy_above_hull_meV_per_atom": 35, "magnetic_order": "none"}, "notes_on_the_results": {"notes": ["Charges from +1 to −1 were calculated, in a supercell of 48 atoms whose images lie 11.0 Å apart. There, at one mean-value k-point, away from Γ, VASP relaxed seven defect structures with PBEsol, and then, with r²SCAN+rVV10, the best at each charge that the defect held. A relaxation stops, often at its first step in the second functional, once it is predicted to gain under 4 meV more in the first or 8 meV in the second, and that gain is counted. One that runs out of steps may have up to 50 meV left. The size correction (after Kumagai and Oba) uses a static permittivity of 15.9. Across a direct gap of only 0.32 eV that permittivity may be too large, and so the correction too small.", "VASP then ran HSE06 on two of the defect's structures and on the perfect cell, with the atoms held. Those are the states that were stable in r²SCAN or might become so, and the hybrid hasn't tested any other charge. The valence-band top is the perfect cell's highest level, moved by r²SCAN's step from its k-point to the true top, and the gap of 0.7 eV is HSE06's by our DFT code. These values leave out spin–orbit coupling, which narrows the ground state's gap by 0.18 eV.", "As the Fermi level rises through the gap, the defect's charge goes from 0 to −1. (0/−1) is shallow: no deeper state of its hole was found, and a hydrogen-like model with a calculated band mass of 0.36 free-electron masses binds it by roughly 0.019 eV. No positive state was found to be stable in the gap.", "Counting from the valence-band top, the study from r²SCAN+rVV10's energies, in the same gap, has (0/−1) shallow, about 0.019 eV from the valence-band top by a hydrogen-like model.", "At a charge of −1, it has 4 Ga at 2.06 Å, where Sb had 4 Ga at 2.61 Å.", "In HSE06 some of the charge is in a band at a charge of 0, so that state is left out.", "These further numbers aren't settled. A state at a charge of 0 isn't counted, since some of the charge is in a band. If it is counted, then by HSE06's own states, at 0 and −1, (0/−1) lies 0.21 eV inside the valence band. The energy of so spread a hole depends on the cell. At its one k-point, the perfect crystal's highest filled level lies 0.52 eV below the valence-band top, and the hole gains up to 0.11 eV by exchange with itself.", "The remaining notes are on the crystal's structure and ground state.", "In r²SCAN+rVV10, a gap as narrow as this crystal's is often half the real one, or less."]}, "run_times": {"this_property": ["Our DFT code, r²SCAN single point, 2 runs (4 atoms): 5 s (96 k-points) and 7 s (392 k-points) on 4 vCPUs (AMD EPYC).", "Our DFT code, r²SCAN single point with band energies, 4 runs (4 atoms): from 7 s (216 k-points, bands at 13 k-points) to 9 s (216 k-points, bands at 138 k-points) on 4 vCPUs (AMD EPYC), summing to 30 s.", "Our DFT code, HSE06 single point with band energies (4 atoms, 245 k-points, bands at 3 k-points): 44 s on 16 vCPUs (AMD EPYC).", "Our DFT code, r²SCAN DFPT Γ-point phonons, permittivity and Born charges with their ground state (4 atoms, 392 k-points, 4,400-point k-mesh for the density and further k-points of its own for the field's response): 47 s on 16 vCPUs (AMD EPYC).", "pydefect, finite-size charge corrections, 7 runs: 2 to 3 s each on 4 vCPUs (AMD EPYC), summing to 15 s.", "Its runs, timed or not, include those on the perfect crystal, and the semilocal search for the defect's structures."]}}